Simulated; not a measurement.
{"material": "Cr on BP(110)", "family": "semiconductors under one contact", "design": {"semiconductor": "BP", "face": "(110)", "contact": "Cr"}, "name": "Cr on BP(110)", "semiconductor": "BP", "semiconductor_face": "(110)", "contact": "Cr", "contact_structure": "bcc", "contact_space_group": "Im-3m", "spin": "none, so any magnetic order is left out", "terminating_element": null, "segregated_element": null, "method": "Periodic cells of alternating semiconductor and contact, each with two interfaces and its own orientation of the contact, which takes the strain. The learned potential PET-MAD chose each cell's endings and arrangement. Our DFT code then relaxed all but the semiconductor's middle in r²SCAN (PAW, 480 eV). A barrier joins r²SCAN's Fermi level to the bulk's HSE06 band edges through the electrostatic potential in that middle, with spin–orbit coupling in the valence edge. It and the interface energy are means of the cell's two interfaces. The interface energy is against the bulk semiconductor and the strained contact, whose strain energy is the learned potential's, at the chemical potentials given, which are in the middle of any range that is left free, and against the pure element for any added atoms. That with no reservoir has each cell at the potentials that favour it least, of those that the two crystals allow. A relaxation has settled once its forces are under 0.12 eV/Å and the next step promises under 0.03 eV, or once they are under 0.35 eV/Å and two steps have gained under 0.03 eV.", "check_against_measurements": {"summary": "The calculated electron barriers were compared with 84 published values, for cleanly laid metals and a few silicides on 16 semiconductors, and their difference between two semiconductors under one contact was 0.42 eV off (root mean square), or 0.38 eV without two partly finished cases. Diamond, SiC, GaN and ZnO were then set aside, as their barriers had been 0.6 to 1.2 eV off in separate checks of changing the contact, and on the other eleven it was 0.30 eV off, against 0.58 eV for predicting none, with barriers that were 0.16 eV too low on average, and nearly 0.4 eV on ZnS, ZnTe and CdTe. The difference between two contacts on one III–V crystal was worse than predicting none, and so was that between two nitrides or other such compounds on Si or Ge. On Ge, counting a later comparison, six of the seven contacts that were calculated under 0.35 eV measure 0.49 to 0.60. The ordered alloys, InAs, GaSb, AlSb, AlP, BP, BAs, BeTe, CdSe, the polar faces of CdS, compound contacts on any of these but Si and Ge, hole barriers, interface energies and the effect of changing the face are unchecked.", "properties": {"electron barrier": {"bar": "missed, with an error in a change of 0.42 eV, against a bar of 0.40 and 1.50 for predicting no change, once two partly finished cases are counted", "least_change_taken_as_resolved": "0.45 eV"}}, "failed": {"a barrier's change between two contacts on one III–V crystal": "an error in a change of 0.22 eV, against a bar of 0.40 and 0.17 for predicting no change", "a barrier's change between two nitrides or other such compounds on Si or Ge": "an error in a change of 0.36 eV, against a bar of 0.40 and 0.26 for predicting no change"}}, "notes": ["every interface is clean and at 0 K; the search lets the outer 3 to 4 Å of each crystal mix, which for a reactive metal can take up most or all of the contact, as that may be only 11 Å thick", "the search is short and can miss the lowest arrangement, and the barriers have no image lowering or band bending", "the k-mesh is shifted to leave out the zone's centre, so states at a band's very edge aren't sampled; a negative barrier means that the Fermi level lies in the band, and its size is rough", "VASP supplied the band edges' small steps from the k-mesh to the true extrema, and the spin–orbit shift"], "electron_barrier_eV": 0.98, "hole_barrier_eV": 0.97, "hse06_band_gap_eV": 1.95, "interface_energy_J_per_m2": 2.19, "interface_energy_with_no_reservoir_J_per_m2": 2.19, "values_are": "means over the cells", "cells_without_a_result": 0, "barrier_standard_error_eV": 0.1, "barrier_standard_error_is": "from the 0.14 eV by which such a contact's cells usually scatter", "chemical_potentials_against_the_elements_eV": {"B": -0.48, "P": -0.48, "Cr": 0.0}, "cells": [{"contact_face": "(110)", "contact_strains_percent": [-1.9, -1.9], "area_angstrom2": 43.6, "formula": "B36Cr56P36", "electron_barrier_eV": 0.97, "hole_barrier_eV": 0.97, "interface_energy_J_per_m2": 2.23, "k_mesh": [6, 4, 1], "largest_force_eV_per_angstrom": 0.071, "relaxation_settled": true, "thickest_mixed_layer_angstrom": 0.0, "contact_atoms": 56, "contact_atoms_over_3.6_angstrom_from_the_semiconductors": 40, "structure_from_the_learned_potential": {"lattice_angstrom": [[3.205, 4.532, 0.0], [-6.409, 4.532, 0.0], [-0.813, -2.285, 33.662]], "species": ["Cr", "Cr", "Cr", "Cr", "Cr", "Cr", "Cr", "Cr", "Cr", "Cr", "Cr", "Cr", "Cr", "Cr", "Cr", "Cr", "B", "P", "B", "P", "P", "B", "P", "P", "B", "B", "P", "B", "B", "P", "B", "P", "B", "P", "B", "P", "B", "P", "B", "P", "B", "P", "B", "P", "B", "P", "B", "P", "B", "P", "B", "P", "B", "P", "B", "P", "B", "P", "B", "P", "B", "P", "B", "P", "B", "P", "B", "P", "B", "P", "B", "P", "B", "P", "B", "P", "B", "P", "B", "B", "P", "P", "B", "P", "P", "B", "P", "B", "Cr", "Cr", "Cr", "Cr", "Cr", "Cr", "Cr", "Cr", "Cr", "Cr", "Cr", "Cr", "Cr", "Cr", "Cr", "Cr", "Cr", "Cr", "Cr", "Cr", "Cr", "Cr", "Cr", "Cr", "Cr", "Cr", "Cr", "Cr", "Cr", "Cr", "Cr", "Cr", "Cr", "Cr", "Cr", "Cr", "Cr", "Cr", "Cr", "Cr"], "cartesian_positions_angstrom": [[-2.384, 6.06, -12.773], [-4.822, 6.065, -12.773], [0.773, 3.802, -12.756], [-4.019, 3.825, -12.761], [-0.798, 1.497, -12.763], [-3.202, 8.333, -12.755], [-1.588, 3.787, -12.741], [-0.029, 6.058, -12.724], [-4.027, 7.132, -10.905], [-2.386, 2.628, -10.883], [-3.233, 4.903, -10.755], [-0.015, 2.572, -10.729], [-5.653, 4.93, -10.699], [-1.615, 7.195, -10.675], [-0.818, 4.945, -10.661], [1.557, 4.945, -10.666], [1.511, 2.272, -8.931], [-3.158, 7.941, -8.905], [-1.553, 2.262, -8.864], [-3.212, 3.384, -8.846], [-0.037, 3.564, -8.737], [-1.558, 6.704, -8.696], [-4.818, 5.684, -7.288], [-1.573, 1.146, -7.255], [0.01, -0.006, -7.236], [-3.215, 4.543, -7.231], [-1.609, 5.643, -7.153], [0.019, 4.583, -7.116], [-1.613, 6.804, -5.586], [-3.212, 3.398, -5.62], [1.606, 2.258, -5.631], [-3.205, 7.934, -5.62], [-1.59, 2.272, -5.622], [0.013, 3.395, -5.584], [-3.205, 4.532, -4.006], [-1.602, 5.665, -4.006], [0.0, 0.0, -4.006], [-4.807, 5.665, -4.006], [0.0, 4.532, -4.006], [-1.602, 1.133, -4.006], [-1.602, 6.798, -2.403], [-3.205, 3.399, -2.403], [1.602, 2.266, -2.403], [-3.205, 7.931, -2.403], [-1.602, 2.266, -2.403], [0.0, 3.399, -2.403], [-3.205, 4.532, -0.801], [-1.602, 5.665, -0.801], [0.0, 0.0, -0.801], [-4.807, 5.665, -0.801], [0.0, 4.532, -0.801], [-1.602, 1.133, -0.801], [-1.602, 6.798, 0.801], [-3.205, 3.399, 0.801], [1.602, 2.266, 0.801], [-3.205, 7.931, 0.801], [-1.602, 2.266, 0.801], [0.0, 3.399, 0.801], [-3.205, 4.532, 2.403], [-1.602, 5.665, 2.403], [0.0, 0.0, 2.403], [-4.807, 5.665, 2.403], [0.0, 4.532, 2.403], [-1.602, 1.133, 2.403], [-1.602, 6.798, 4.006], [-3.205, 3.399, 4.006], [1.602, 2.266, 4.006], [-3.205, 7.931, 4.006], [-1.602, 2.266, 4.006], [0.0, 3.399, 4.006], [-3.206, 4.521, 5.633], [-1.608, 5.666, 5.619], [0.008, 0.003, 5.622], [-4.798, 5.659, 5.584], [-0.016, 4.536, 5.586], [-1.614, 1.129, 5.619], [1.613, 2.314, 7.116], [-0.015, 3.373, 7.152], [-1.621, 2.272, 7.231], [-1.601, 6.789, 7.235], [-3.184, 7.941, 7.253], [-3.223, 3.413, 7.288], [0.031, 4.436, 8.695], [-4.853, 5.829, 8.742], [1.582, 5.642, 8.849], [-6.369, 4.524, 8.866], [-1.568, 5.668, 8.906], [-3.306, 4.535, 8.933], [-3.262, 7.202, 10.662], [0.775, 2.671, 10.667], [-0.024, 4.922, 10.677], [-0.858, 7.189, 10.699], [-4.833, 4.83, 10.731], [-1.643, 2.63, 10.754], [2.411, 4.886, 10.887], [-2.435, 4.859, 10.909], [1.563, 3.78, 12.728], [0.001, 1.51, 12.745], [-1.613, 6.057, 12.76], [0.777, 6.08, 12.763], [-2.411, 8.282, 12.768], [-4.044, 6.054, 12.763], [-3.23, 3.789, 12.778], [-0.795, 3.783, 12.779], [-0.021, 4.905, 14.796], [0.78, 2.641, 14.802], [-3.234, 7.178, 14.791], [-2.428, 4.909, 14.806], [-1.622, 2.639, 14.794], [2.381, 4.907, 14.801], [-4.833, 4.91, 14.8], [-0.826, 7.174, 14.805], [-0.823, 3.774, 16.836], [-0.023, 1.509, 16.831], [-4.029, 6.042, 16.838], [-3.226, 3.775, 16.832], [0.779, 6.041, 16.835], [1.579, 3.775, 16.831], [-2.426, 8.307, 16.836], [-1.625, 6.042, 16.831], [-1.624, 2.638, 18.865], [2.378, 4.907, 18.867], [-4.831, 4.906, 18.862], [-0.821, 7.167, 18.873], [-0.022, 4.904, 18.865], [0.772, 2.643, 18.876], [-3.23, 7.171, 18.862], [-2.425, 4.901, 18.87]]}, "structure_relaxed_in_r2scan": {"lattice_angstrom": [[3.205, 4.532, 0.0], [-6.409, 4.532, 0.0], [-0.816, -2.301, 33.648]], "species": ["Cr", "Cr", "Cr", "Cr", "Cr", "Cr", "Cr", "Cr", "Cr", "Cr", "Cr", "Cr", "Cr", "Cr", "Cr", "Cr", "B", "P", "B", "P", "P", "B", "P", "P", "B", "B", "P", "B", "B", "P", "B", "P", "B", "P", "B", "P", "B", "P", "B", "P", "B", "P", "B", "P", "B", "P", "B", "P", "B", "P", "B", "P", "B", "P", "B", "P", "B", "P", "B", "P", "B", "P", "B", "P", "B", "P", "B", "P", "B", "P", "B", "P", "B", "P", "B", "P", "B", "P", "B", "B", "P", "P", "B", "P", "P", "B", "P", "B", "Cr", "Cr", "Cr", "Cr", "Cr", "Cr", "Cr", "Cr", "Cr", "Cr", "Cr", "Cr", "Cr", "Cr", "Cr", "Cr", "Cr", "Cr", "Cr", "Cr", "Cr", "Cr", "Cr", "Cr", "Cr", "Cr", "Cr", "Cr", "Cr", "Cr", "Cr", "Cr", "Cr", "Cr", "Cr", "Cr", "Cr", "Cr", "Cr", "Cr"], "cartesian_positions_angstrom": [[-2.386, 6.104, -12.765], [-4.818, 6.104, -12.776], [0.779, 3.832, -12.757], [-4.027, 3.876, -12.745], [-0.789, 1.527, -12.741], [-3.187, 8.37, -12.762], [-1.585, 3.838, -12.749], [-0.026, 6.102, -12.718], [-4.01, 7.185, -10.917], [-2.37, 2.697, -10.877], [-3.184, 4.942, -10.74], [-0.03, 2.616, -10.716], [-5.637, 4.984, -10.682], [-1.571, 7.271, -10.602], [-0.802, 4.999, -10.68], [1.559, 5.003, -10.655], [1.505, 2.224, -8.953], [-3.17, 7.969, -8.906], [-1.546, 2.218, -8.885], [-3.197, 3.364, -8.818], [-0.029, 3.545, -8.726], [-1.565, 6.636, -8.738], [-4.821, 5.678, -7.289], [-1.577, 1.138, -7.248], [0.007, -0.013, -7.223], [-3.227, 4.532, -7.216], [-1.617, 5.639, -7.148], [0.013, 4.573, -7.112], [-1.616, 6.801, -5.586], [-3.216, 3.394, -5.612], [1.604, 2.253, -5.632], [-3.208, 7.931, -5.613], [-1.596, 2.267, -5.623], [0.011, 3.39, -5.582], [-3.205, 4.532, -4.006], [-1.602, 5.665, -4.006], [0.0, 0.0, -4.006], [-4.807, 5.665, -4.006], [0.0, 4.532, -4.006], [-1.602, 1.133, -4.006], [-1.602, 6.798, -2.403], [-3.205, 3.399, -2.403], [1.602, 2.266, -2.403], [-3.205, 7.931, -2.403], [-1.602, 2.266, -2.403], [0.0, 3.399, -2.403], [-3.205, 4.532, -0.801], [-1.602, 5.665, -0.801], [0.0, 0.0, -0.801], [-4.807, 5.665, -0.801], [0.0, 4.532, -0.801], [-1.602, 1.133, -0.801], [-1.602, 6.798, 0.801], [-3.205, 3.399, 0.801], [1.602, 2.266, 0.801], [-3.205, 7.931, 0.801], [-1.602, 2.266, 0.801], [0.0, 3.399, 0.801], [-3.205, 4.532, 2.403], [-1.602, 5.665, 2.403], [0.0, 0.0, 2.403], [-4.807, 5.665, 2.403], [0.0, 4.532, 2.403], [-1.602, 1.133, 2.403], [-1.602, 6.798, 4.006], [-3.205, 3.399, 4.006], [1.602, 2.266, 4.006], [-3.205, 7.931, 4.006], [-1.602, 2.266, 4.006], [0.0, 3.399, 4.006], [-3.205, 4.518, 5.632], [-1.607, 5.664, 5.613], [0.005, -0.001, 5.623], [-4.798, 5.654, 5.583], [-0.014, 4.534, 5.586], [-1.614, 1.125, 5.612], [1.612, 2.303, 7.115], [-0.017, 3.368, 7.146], [-1.627, 2.262, 7.217], [-1.597, 6.781, 7.223], [-3.181, 7.933, 7.248], [-3.221, 3.408, 7.289], [0.036, 4.365, 8.734], [-4.833, 5.812, 8.736], [1.606, 5.623, 8.82], [-6.356, 4.476, 8.888], [-1.574, 5.696, 8.906], [-3.306, 4.487, 8.952], [-3.262, 7.246, 10.641], [0.789, 2.718, 10.686], [0.022, 4.982, 10.601], [-0.843, 7.229, 10.686], [-4.847, 4.858, 10.723], [-1.596, 2.655, 10.747], [2.429, 4.943, 10.877], [-2.414, 4.895, 10.917], [1.565, 3.806, 12.713], [0.004, 1.544, 12.756], [-1.599, 6.079, 12.758], [0.769, 6.116, 12.752], [-2.402, 8.3, 12.743], [-4.039, 6.072, 12.757], [-3.227, 3.813, 12.782], [-0.796, 3.812, 12.769], [-0.015, 4.936, 14.781], [0.787, 2.672, 14.798], [-3.228, 7.205, 14.777], [-2.424, 4.937, 14.791], [-1.616, 2.667, 14.782], [2.389, 4.936, 14.763], [-4.825, 4.934, 14.79], [-0.824, 7.203, 14.799], [-0.818, 3.802, 16.824], [-0.017, 1.534, 16.823], [-4.023, 6.069, 16.829], [-3.22, 3.802, 16.824], [0.787, 6.063, 16.82], [1.577, 3.804, 16.83], [-2.425, 8.337, 16.825], [-1.615, 6.063, 16.83], [-1.619, 2.666, 18.852], [2.383, 4.93, 18.863], [-4.827, 4.93, 18.859], [-0.817, 7.194, 18.866], [-0.018, 4.932, 18.892], [0.775, 2.67, 18.878], [-3.227, 7.197, 18.854], [-2.42, 4.93, 18.866]]}}, {"contact_face": "(110)", "contact_strains_percent": [5.4, -2.6], "area_angstrom2": 58.1, "formula": "B48Cr70P48", "electron_barrier_eV": 0.99, "hole_barrier_eV": 0.96, "interface_energy_J_per_m2": 2.15, "k_mesh": [6, 4, 1], "largest_force_eV_per_angstrom": 0.085, "relaxation_settled": true, "thickest_mixed_layer_angstrom": 0.0, "contact_atoms": 70, "contact_atoms_over_3.6_angstrom_from_the_semiconductors": 50, "structure_from_the_learned_potential": {"lattice_angstrom": [[3.205, 4.532, 0.0], [-9.614, 4.532, 0.0], [0.31, 2.254, 33.28]], "species": ["Cr", "Cr", "Cr", "Cr", "Cr", "Cr", "Cr", "Cr", "Cr", "Cr", "Cr", "Cr", "Cr", "Cr", "Cr", "Cr", "Cr", "Cr", "Cr", "Cr", "B", "P", "B", "P", "P", "B", "P", "B", "P", "P", "B", "B", "B", "P", "P", "B", "B", "P", "B", "P", "B", "P", "B", "P", "B", "P", "B", "P", "B", "P", "B", "P", "B", "P", "B", "P", "B", "P", "B", "P", "B", "P", "B", "P", "B", "P", "B", "P", "B", "P", "B", "P", "B", "P", "B", "P", "B", "P", "B", "P", "B", "P", "B", "P", "B", "P", "B", "P", "B", "P", "B", "P", "B", "P", "B", "P", "B", "P", "B", "P", "B", "P", "P", "B", "B", "B", "P", "P", "B", "B", "P", "P", "P", "B", "P", "B", "Cr", "Cr", "Cr", "Cr", "Cr", "Cr", "Cr", "Cr", "Cr", "Cr", "Cr", "Cr", "Cr", "Cr", "Cr", "Cr", "Cr", "Cr", "Cr", "Cr", "Cr", "Cr", "Cr", "Cr", "Cr", "Cr", "Cr", "Cr", "Cr", "Cr", "Cr", "Cr", "Cr", "Cr", "Cr", "Cr", "Cr", "Cr", "Cr", "Cr", "Cr", "Cr", "Cr", "Cr", "Cr", "Cr", "Cr", "Cr", "Cr", "Cr"], "cartesian_positions_angstrom": [[-4.707, 6.139, -12.695], [-6.297, 3.883, -12.684], [-7.242, 6.113, -12.685], [-5.678, 8.425, -12.676], [-2.106, 6.154, -12.662], [-1.138, 3.937, -12.65], [-0.21, 1.617, -12.646], [1.428, 3.893, -12.634], [-3.71, 3.906, -12.617], [-2.77, 1.665, -12.583], [-3.956, 7.214, -10.896], [0.676, 2.722, -10.867], [-6.462, 7.161, -10.723], [-1.866, 2.786, -10.708], [-2.965, 4.994, -10.691], [-4.609, 2.798, -10.666], [-5.563, 5.008, -10.675], [-8.111, 5.029, -10.664], [-0.357, 5.057, -10.645], [-0.987, 0.53, -10.632], [-4.892, 6.823, -8.961], [-6.302, 3.435, -8.914], [1.616, 2.307, -8.893], [-0.078, 3.412, -8.818], [-3.177, 3.34, -8.821], [-1.557, 6.674, -8.738], [-6.444, 8.13, -8.75], [-1.591, 2.169, -8.721], [-4.811, 5.705, -7.304], [-7.988, 5.699, -7.276], [-6.395, 4.547, -7.254], [-3.219, 4.541, -7.24], [0.003, 4.515, -7.18], [-1.6, 5.625, -7.177], [-1.614, 1.111, -7.161], [0.017, 0.062, -7.118], [-4.798, 6.797, -5.637], [-6.406, 3.409, -5.632], [-4.814, 2.265, -5.601], [-3.222, 3.408, -5.616], [-7.991, 6.799, -5.622], [-6.392, 7.93, -5.588], [-1.619, 2.274, -5.59], [0.004, 3.377, -5.598], [-6.409, 4.532, -4.006], [-4.807, 5.665, -4.006], [-3.205, 4.532, -4.006], [-1.602, 5.665, -4.006], [-9.614, 4.532, -4.006], [-8.012, 5.665, -4.006], [0.0, 4.532, -4.006], [-1.602, 1.133, -4.006], [-4.807, 6.798, -2.403], [-6.409, 3.399, -2.403], [-4.807, 2.266, -2.403], [-3.205, 3.399, -2.403], [-8.012, 6.798, -2.403], [-6.409, 7.931, -2.403], [-1.602, 2.266, -2.403], [0.0, 3.399, -2.403], [-6.409, 4.532, -0.801], [-4.807, 5.665, -0.801], [-3.205, 4.532, -0.801], [-1.602, 5.665, -0.801], [-6.409, 9.064, -0.801], [-8.012, 5.665, -0.801], [0.0, 4.532, -0.801], [-1.602, 1.133, -0.801], [-4.807, 6.798, 0.801], [-6.409, 3.399, 0.801], [-4.807, 2.266, 0.801], [-3.205, 3.399, 0.801], [-8.012, 6.798, 0.801], [-6.409, 7.931, 0.801], [-1.602, 2.266, 0.801], [0.0, 3.399, 0.801], [-6.409, 4.532, 2.403], [-4.807, 5.665, 2.403], [-3.205, 4.532, 2.403], [-1.602, 5.665, 2.403], [-9.614, 4.532, 2.403], [-8.012, 5.665, 2.403], [0.0, 4.532, 2.403], [-1.602, 1.133, 2.403], [-4.807, 6.798, 4.006], [-6.409, 3.399, 4.006], [-4.807, 2.266, 4.006], [-3.205, 3.399, 4.006], [-8.012, 6.798, 4.006], [-6.409, 7.931, 4.006], [-1.602, 2.266, 4.006], [0.0, 3.399, 4.006], [-6.43, 4.539, 5.589], [-4.807, 5.643, 5.599], [-3.189, 4.532, 5.622], [-1.59, 5.664, 5.589], [-9.626, 4.529, 5.601], [-8.033, 5.672, 5.616], [0.004, 4.529, 5.638], [-1.605, 1.141, 5.632], [-4.797, 2.328, 7.118], [-6.428, 3.374, 7.158], [-6.415, 7.886, 7.176], [-4.812, 6.778, 7.183], [1.58, 2.271, 7.241], [-1.597, 2.278, 7.254], [-3.188, 3.433, 7.274], [-0.012, 3.434, 7.303], [-6.411, 4.429, 8.719], [-6.376, 8.934, 8.738], [-1.645, 5.867, 8.754], [-7.998, 5.597, 8.822], [-4.9, 5.674, 8.823], [-3.2, 4.572, 8.896], [-1.508, 1.161, 8.915], [-0.094, 4.556, 8.962], [-5.802, 2.792, 10.632], [-5.178, 7.32, 10.643], [-3.316, 2.757, 10.66], [-0.768, 2.738, 10.675], [0.185, 0.529, 10.667], [1.832, 2.724, 10.688], [-6.679, 5.049, 10.705], [-1.667, 4.89, 10.723], [-4.14, 4.984, 10.869], [0.84, 4.944, 10.901], [-7.588, 3.927, 12.588], [1.087, 1.632, 12.618], [-3.39, 6.152, 12.638], [-5.027, 3.877, 12.648], [-5.955, 6.197, 12.652], [2.689, 3.883, 12.667], [-0.882, 6.151, 12.681], [-1.502, 1.61, 12.688], [-2.448, 3.841, 12.689], [0.09, 3.866, 12.699], [-0.695, 2.734, 14.668], [-6.779, 5.018, 14.644], [1.876, 2.746, 14.65], [0.902, 5.005, 14.669], [-3.269, 2.744, 14.66], [-4.221, 5.018, 14.66], [-5.17, 7.283, 14.644], [0.274, 0.478, 14.651], [-1.666, 5.011, 14.664], [-5.831, 2.759, 14.659], [0.104, 3.878, 16.647], [-5.981, 6.148, 16.637], [2.674, 3.878, 16.635], [-1.498, 1.614, 16.644], [-2.46, 3.882, 16.646], [-3.415, 6.147, 16.641], [-7.583, 3.882, 16.64], [1.07, 1.612, 16.638], [-0.858, 6.148, 16.651], [-5.017, 3.881, 16.642], [0.907, 5.014, 18.624], [-5.179, 7.264, 18.615], [0.258, 0.477, 18.62], [-0.705, 2.756, 18.624], [-1.654, 5.016, 18.638], [-5.816, 2.745, 18.633], [-6.786, 5.002, 18.615], [1.86, 2.742, 18.623], [-3.249, 2.749, 18.64], [-4.212, 5.008, 18.631]]}, "structure_relaxed_in_r2scan": {"lattice_angstrom": [[3.205, 4.532, 0.0], [-9.614, 4.532, 0.0], [0.296, 2.239, 33.201]], "species": ["Cr", "Cr", "Cr", "Cr", "Cr", "Cr", "Cr", "Cr", "Cr", "Cr", "Cr", "Cr", "Cr", "Cr", "Cr", "Cr", "Cr", "Cr", "Cr", "Cr", "B", "P", "B", "P", "P", "B", "P", "B", "P", "P", "B", "B", "B", "P", "P", "B", "B", "P", "B", "P", "B", "P", "B", "P", "B", "P", "B", "P", "B", "P", "B", "P", "B", "P", "B", "P", "B", "P", "B", "P", "B", "P", "B", "P", "B", "P", "B", "P", "B", "P", "B", "P", "B", "P", "B", "P", "B", "P", "B", "P", "B", "P", "B", "P", "B", "P", "B", "P", "B", "P", "B", "P", "B", "P", "B", "P", "B", "P", "B", "P", "B", "P", "P", "B", "B", "B", "P", "P", "B", "B", "P", "P", "P", "B", "P", "B", "Cr", "Cr", "Cr", "Cr", "Cr", "Cr", "Cr", "Cr", "Cr", "Cr", "Cr", "Cr", "Cr", "Cr", "Cr", "Cr", "Cr", "Cr", "Cr", "Cr", "Cr", "Cr", "Cr", "Cr", "Cr", "Cr", "Cr", "Cr", "Cr", "Cr", "Cr", "Cr", "Cr", "Cr", "Cr", "Cr", "Cr", "Cr", "Cr", "Cr", "Cr", "Cr", "Cr", "Cr", "Cr", "Cr", "Cr", "Cr", "Cr", "Cr"], "cartesian_positions_angstrom": [[-4.668, 6.184, -12.695], [-6.264, 3.934, -12.678], [-7.211, 6.149, -12.66], [-5.632, 8.455, -12.662], [-2.085, 6.216, -12.64], [-1.112, 3.997, -12.63], [-0.167, 1.658, -12.637], [1.448, 3.952, -12.647], [-3.681, 3.971, -12.584], [-2.726, 1.714, -12.573], [-3.907, 7.254, -10.884], [0.703, 2.784, -10.88], [-6.46, 7.196, -10.704], [-1.736, 2.864, -10.608], [-2.907, 5.049, -10.646], [-4.579, 2.883, -10.59], [-5.531, 5.08, -10.655], [-8.105, 5.073, -10.607], [-0.304, 5.148, -10.625], [-0.94, 0.576, -10.625], [-4.927, 6.742, -9.031], [-6.294, 3.537, -8.963], [1.614, 2.259, -8.925], [-0.075, 3.401, -8.822], [-3.161, 3.341, -8.814], [-1.548, 6.567, -8.826], [-6.473, 8.176, -8.764], [-1.615, 2.088, -8.745], [-4.817, 5.71, -7.312], [-7.989, 5.696, -7.267], [-6.393, 4.54, -7.241], [-3.232, 4.533, -7.229], [-0.019, 4.508, -7.174], [-1.617, 5.63, -7.183], [-1.62, 1.102, -7.142], [0.016, 0.052, -7.105], [-4.8, 6.793, -5.638], [-6.41, 3.408, -5.627], [-4.82, 2.264, -5.605], [-3.228, 3.406, -5.609], [-7.996, 6.797, -5.621], [-6.392, 7.926, -5.583], [-1.625, 2.272, -5.587], [-0.004, 3.375, -5.594], [-6.409, 4.532, -4.006], [-4.807, 5.665, -4.006], [-3.205, 4.532, -4.006], [-1.602, 5.665, -4.006], [-9.614, 4.532, -4.006], [-8.012, 5.665, -4.006], [0.0, 4.532, -4.006], [-1.602, 1.133, -4.006], [-4.807, 6.798, -2.403], [-6.409, 3.399, -2.403], [-4.807, 2.266, -2.403], [-3.205, 3.399, -2.403], [-8.012, 6.798, -2.403], [-6.409, 7.931, -2.403], [-1.602, 2.266, -2.403], [0.0, 3.399, -2.403], [-6.409, 4.532, -0.801], [-4.807, 5.665, -0.801], [-3.205, 4.532, -0.801], [-1.602, 5.665, -0.801], [-6.409, 9.064, -0.801], [-8.012, 5.665, -0.801], [0.0, 4.532, -0.801], [-1.602, 1.133, -0.801], [-4.807, 6.798, 0.801], [-6.409, 3.399, 0.801], [-4.807, 2.266, 0.801], [-3.205, 3.399, 0.801], [-8.012, 6.798, 0.801], [-6.409, 7.931, 0.801], [-1.602, 2.266, 0.801], [0.0, 3.399, 0.801], [-6.409, 4.532, 2.403], [-4.807, 5.665, 2.403], [-3.205, 4.532, 2.403], [-1.602, 5.665, 2.403], [-9.614, 4.532, 2.403], [-8.012, 5.665, 2.403], [0.0, 4.532, 2.403], [-1.602, 1.133, 2.403], [-4.807, 6.798, 4.006], [-6.409, 3.399, 4.006], [-4.807, 2.266, 4.006], [-3.205, 3.399, 4.006], [-8.012, 6.798, 4.006], [-6.409, 7.931, 4.006], [-1.602, 2.266, 4.006], [0.0, 3.399, 4.006], [-6.434, 4.537, 5.588], [-4.812, 5.64, 5.595], [-3.19, 4.531, 5.621], [-1.587, 5.66, 5.584], [-9.628, 4.529, 5.605], [-8.037, 5.672, 5.61], [0.004, 4.526, 5.638], [-1.605, 1.141, 5.628], [-4.795, 2.318, 7.107], [-6.429, 3.367, 7.144], [-6.426, 7.892, 7.183], [-4.827, 6.771, 7.175], [1.571, 2.266, 7.233], [-1.591, 2.271, 7.243], [-3.184, 3.431, 7.268], [-0.016, 3.441, 7.313], [-6.426, 4.354, 8.746], [-6.357, 8.835, 8.821], [-1.654, 5.921, 8.775], [-7.975, 5.603, 8.817], [-4.888, 5.665, 8.825], [-3.198, 4.518, 8.933], [-1.497, 1.256, 8.962], [-0.125, 4.477, 9.029], [-5.773, 2.827, 10.626], [-5.125, 7.404, 10.625], [-3.318, 2.783, 10.6], [-0.746, 2.799, 10.656], [0.216, 0.597, 10.595], [1.883, 2.762, 10.664], [-6.561, 5.115, 10.617], [-1.674, 4.911, 10.706], [-4.12, 5.028, 10.882], [0.89, 4.965, 10.888], [-7.551, 3.959, 12.575], [1.103, 1.687, 12.589], [-3.379, 6.197, 12.651], [-4.992, 3.902, 12.641], [-5.933, 6.236, 12.638], [2.705, 3.927, 12.644], [-0.847, 6.168, 12.66], [-1.476, 1.644, 12.679], [-2.424, 3.864, 12.663], [0.116, 3.898, 12.698], [-0.671, 2.768, 14.648], [-6.755, 5.059, 14.6], [1.905, 2.779, 14.612], [0.927, 5.041, 14.632], [-3.245, 2.776, 14.631], [-4.194, 5.05, 14.617], [-5.143, 7.324, 14.6], [0.302, 0.514, 14.612], [-1.641, 5.047, 14.628], [-5.804, 2.788, 14.636], [0.128, 3.911, 16.604], [-5.949, 6.178, 16.588], [2.698, 3.918, 16.586], [-1.472, 1.651, 16.61], [-2.442, 3.922, 16.61], [-3.389, 6.184, 16.603], [-7.559, 3.917, 16.599], [1.098, 1.645, 16.595], [-0.829, 6.177, 16.616], [-4.99, 3.917, 16.612], [0.929, 5.045, 18.588], [-5.154, 7.298, 18.556], [0.282, 0.511, 18.576], [-0.681, 2.784, 18.568], [-1.632, 5.056, 18.605], [-5.789, 2.779, 18.588], [-6.764, 5.038, 18.568], [1.88, 2.77, 18.574], [-3.225, 2.79, 18.608], [-4.187, 5.047, 18.596]]}}], "run_times": ["structure search with the learned potential PET-MAD, 2 runs (128 to 166 atoms): 449 to 1,155 s each on 16 vCPUs (AMD EPYC, Intel Xeon).", "r²SCAN relaxation in our DFT code, 2 runs (128 to 166 atoms): 92 to 278 s each on 16 vCPUs (AMD EPYC, Intel Xeon).", "r²SCAN single point in our DFT code (128 atoms): 2,388 s on 16 vCPUs (AMD EPYC).", "r²SCAN single point in our DFT code (166 atoms): 190 s on 16 vCPUs (AMD EPYC)."]}